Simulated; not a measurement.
{"formula": "Sc2TiO5", "space_group": "Cmcm", "property": "electric field gradients and quadrupole couplings", "method": {"name": "r²SCAN", "program": "dft", "known_error": "In our tests on 74 crystals, 83 quadrupole couplings of various elements lay typically 10% from the measured ones, and within 25% four times in five, though small ones can be far off."}, "notes": ["The gradients are for atoms at rest. Vzz is the tensor's principal value of largest size. A coupling is the size of eQVzz/h, for the isotope's tabulated quadrupole moment Q (Stone, IAEA, INDC(NDS)-0833, 2021). A site's number counts its element's sites in the structure's order.", "The remaining notes are on the crystal's structure and ground state.", "In a wide-gap oxide of Ti, V, Nb, Ta, Mo or W, the gap in r²SCAN is typically 0 to 15% below the measured edge of absorption, by our tests."], "caution": "The crystal's structure or ground state is in some doubt; see the notes after the results.", "values": {"sites": {"Sc": {"Vzz_1e21_V_per_m2": 2.85, "asymmetry": 0.54, "Vzz_axis": "at 67° to its shortest bond (to O)", "isotope": "45Sc", "quadrupole_coupling_size_MHz": 15.2, "highest_NQR_line_MHz": 3.15}, "Ti": {"Vzz_1e21_V_per_m2": 4.24, "asymmetry": 0.55, "isotope": "49Ti", "quadrupole_coupling_size_MHz": 25.3, "highest_NQR_line_MHz": 5.25}, "O1": {"Vzz_1e21_V_per_m2": 3.08, "asymmetry": 0.31, "isotope": "17O", "quadrupole_coupling_size_MHz": 1.91, "highest_NQR_line_MHz": 0.561}, "O2": {"Vzz_1e21_V_per_m2": -1.99, "asymmetry": 0.41, "isotope": "17O", "quadrupole_coupling_size_MHz": 1.23, "highest_NQR_line_MHz": 0.358}, "O3": {"Vzz_1e21_V_per_m2": -0.93, "asymmetry": 0.77, "isotope": "17O", "quadrupole_coupling_size_MHz": 0.575, "highest_NQR_line_MHz": 0.158}}}, "structure": {"cell": {"a": 3.872, "b": 10.256, "c": 10.063}, "sites": [["Sc", "8f", 0, 0.142, 0.0649], ["Ti", "4c", 0, 0.8222, 0.25], ["O", "4c", 0, 0.2634, 0.25], ["O", "8f", 0, 0.0488, 0.6205], ["O", "8f", 0, 0.2993, 0.5838]], "relaxed_in": "r²SCAN", "starting_structure": "a calculated one from the Open Quantum Materials Database"}, "ground_state": {"method": "r²SCAN", "program": "dft", "energy_above_hull_meV_per_atom": 7, "magnetic_order": "none"}, "notes_on_the_results": {"notes": ["The remaining notes are on the crystal's structure and ground state.", "The crystal lies 7 meV per atom above another structure of this formula, one from the Materials Project in space group Cmc2_1."]}, "run_times": {"this_property": ["r²SCAN single point with electric field gradients (16 atoms, 192 k-points): 16 s on 4 vCPUs (AMD EPYC)."]}}